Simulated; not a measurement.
{"property": "how strain changes a hop's barrier", "host": "3C-SiC", "formula": "SiC", "defect": "an interstitial Zn", "symbol": "Zn_i", "method": "Plane-wave PAW DFT, in a supercell of 256 sites with one k-point away from Γ, Gaussian smearing of 0.01 eV and no symmetry, at 0 K and without vibrations, dispersion or spin–orbit coupling. The starts are the lowest form and the highest saddle of the lowest path for long-range travel that a search with elastic bands had found in r²SCAN, without strain and with an older build. r²SCAN relaxed the atoms to 0.005 eV/Å without strain, and to 0.01 at each strain of the series. The saddle, to twice those forces, came from a minimum-mode search that tested its curvature and order once but not its ends, and was mostly followed by relaxations across that mode and our own Newton steps along it. HSE06 and PBEsol each moved the atoms again, without strain. Each method has its own lattice and elastic constants, and its cutoff's middle is 450 eV in r²SCAN, 390 eV in HSE06 and 390 eV in PBEsol. Each relaxed cell was searched for lower electronic states. A strained one starts from the unstrained structure and magnetic order, so another form may come lower under strain. Dipoles come from the stress less the perfect supercell's, averaged over the defect's own symmetry. Charged formation energies have Kumagai and Oba's correction, with r²SCAN's static permittivity and its slope in the strain. Their dipoles take the band edge's own slope, in place of the program's estimated offset. A barrier is a plain difference of energies.", "known_error": "This kind missed its check against measurements. The main methods missed five measured migration volumes, all small, by 93% of their mean size on average. Only one was in a host with a gap, germanium, where r²SCAN has the right sign but over twice the size. No saddle's anisotropy was checked. A migration volume can depend on the supercell's size, mostly in oxides and Ge. In r²SCAN a larger supercell changed 13 of 77 migration volumes by over 10% and 0.5 Å³, with a median of 19% among those. Ten of them were among the 32 in oxides, and two among the five in Ge.", "definitions": "Strain and stress are positive in tension. The conventional cell's a lies along x and its b in the plane of x and y, and tensors are listed as xx, yy, zz, yz, xz and xy. The elastic dipole is minus the formation energy's slope in the strain, with the atoms' chemical potentials fixed. The relaxation volume is that energy's slope in the pressure, where 1 Å³ is 6.24 meV/GPa. It's the crystal's change of volume at a fixed number of sites. An atom's listed neighbours are only its nearest, and may leave out bonds that are over about a tenth longer. A charged defect's values depend on where its electrons go, and have the Fermi level tied to the valence band's top unless they name the conduction band. Where a strain splits either edge, dipoles and slopes take its mean. The barrier is the saddle's energy over the lowest form's, which needn't lie beside it, and leaves out the defect's formation. The migration dipole is the saddle's less the mean over the lowest form's orientations, and a positive migration volume means that pressure raises the barrier. Under biaxial strain the crystal is a film on the named plane with a free face, and under uniaxial stress a bar along the named direction with free sides, both by linear elasticity. Slopes are for the printed orientation under each equivalent plane or direction. The series takes at each sign the one that lowers the energy most, as if the defect could turn, and does so for the form and the saddle separately, so it gives the easiest copy of this hop, which needn't be enough for long-range travel. The barrier's slopes hold only while a strain splits the lowest form's orientations by less than kT.", "notes": ["This charge needn't be the stable one at a given Fermi level."], "host_crystal": {"space_group": "F-43m", "a_b_c_Å": {"r²SCAN": [4.357, 4.357, 4.357], "HSE06": [4.349, 4.349, 4.349], "PBEsol": [4.356, 4.356, 4.356]}, "volume_per_atom_Å3": {"r²SCAN": 10.34, "HSE06": 10.28, "PBEsol": 10.33}, "bulk_modulus_GPa": {"r²SCAN": 226, "HSE06": 232, "PBEsol": 221}, "elastic_constants_in_r²SCAN_GPa": {"C11": 413, "C12": 133, "C44": 260}, "band_gap_eV": {"r²SCAN": 1.72, "HSE06": 2.22, "PBEsol": 1.24}, "gap_under_pressure_meV_per_GPa": {"r²SCAN": -2.8, "HSE06": -2.6, "PBEsol": -4.0}}, "lowest_form": {"charge": 2, "net_spin_μB": 0, "structure_in_r²SCAN": {"point_group_within_0.04_Å": "-43m", "in_words": "One Zn lies between the sites, with 4 C at 1.95 Å and 6 Si at 2.35 Å.", "nearest_atoms_Å": ["Zn 0.00 0.00 0.00", "C -1.13 -1.13 -1.13", "C 1.13 1.13 -1.13", "C 1.13 -1.13 1.13", "C -1.13 1.13 1.13", "Si 0.00 0.00 2.35", "Si 0.00 0.00 -2.35", "Si 0.00 -2.35 0.00", "Si 2.35 0.00 0.00", "Si -2.35 0.00 0.00", "Si 0.00 2.35 0.00"]}, "Bader_charges_and_volumes_in_r²SCAN": "Zn +0.85 e and 7.9 Å³; the perfect host's C -2.89 e and 16.4 Å³; the perfect host's Si +2.89 e and 4.2 Å³", "elastic_dipole_eV": {"r²SCAN": [17.6, 17.6, 17.6, 0.0, 0.0, 0.0], "HSE06": [17.7, 17.7, 17.7, 0.0, 0.0, 0.0], "PBEsol": [17.1, 17.1, 17.1, 0.0, 0.0, 0.0]}, "relaxation_volume_Å3": {"r²SCAN": 12.4, "HSE06": 12.2, "PBEsol": 12.4}, "relaxation_volume_with_the_Fermi_level_at_the_conduction_band_Å3": {"r²SCAN": 11.5, "HSE06": 11.4, "PBEsol": 11.1}}, "saddle": {"charge": 2, "net_spin_μB": 0, "structure_in_r²SCAN": {"point_group_within_0.04_Å": "3m", "in_words": "One Zn lies between the sites, with 3 C at 1.97 Å, 3 Si at 2.10 Å and 1 Si at 2.54 Å. The host's other largest moves are Si by 0.33 Å, Si by 0.33 Å and Si by 0.33 Å.", "nearest_atoms_Å": ["Zn 0.00 0.00 0.00", "C -0.38 -1.89 -0.38", "C 1.89 0.38 -0.38", "C -0.38 0.38 1.89", "Si 0.84 -0.84 -1.73", "Si -1.73 -0.84 0.84", "Si 0.84 1.73 0.84", "Si -1.47 1.47 -1.47"]}, "Bader_charges_and_volumes_in_r²SCAN": "Zn +0.60 e and 8.5 Å³", "elastic_dipole_eV": {"r²SCAN": [19.3, 19.3, 19.3, 4.4, -4.4, 4.4], "HSE06": [19.3, 19.3, 19.3, 4.6, -4.6, 4.6], "PBEsol": [18.7, 18.7, 18.7, 4.1, -4.1, 4.1]}, "relaxation_volume_Å3": {"r²SCAN": 13.7, "HSE06": 13.3, "PBEsol": 13.5}, "relaxation_volume_with_the_Fermi_level_at_the_conduction_band_Å3": {"r²SCAN": 12.8, "HSE06": 12.5, "PBEsol": 12.3}}, "hop": {"largest_moves_between_its_ends": "Zn by (-1.1, 1.1, -1.1) Å", "barrier_eV": {"r²SCAN": 1.83, "HSE06": 1.91, "PBEsol": 1.76}, "migration_dipole_eV": {"r²SCAN": [1.8, 1.8, 1.8, 4.4, -4.4, 4.4], "HSE06": [1.6, 1.6, 1.6, 4.6, -4.6, 4.6], "PBEsol": [1.6, 1.6, 1.6, 4.1, -4.1, 4.1]}, "migration_volume_Å3": {"r²SCAN": 1.2, "HSE06": 1.1, "PBEsol": 1.1}, "slopes_of_the_barrier": {"meV_per_%_of_biaxial_strain": {"(0 0 1), (0 1 0), (1 0 0)": {"r²SCAN": -24, "HSE06": -22, "PBEsol": -21}}, "meV_per_%_of_strain_under_uniaxial_stress": {"[1 1 0], [1 0 -1], [0 1 1]": {"r²SCAN": -54, "HSE06": -55, "PBEsol": -50}, "[1 -1 0], [0 1 -1], [1 0 1]": {"r²SCAN": 29, "HSE06": 32, "PBEsol": 28}}}, "classical_rates_with_an_assumed_prefactor_of_1e13_per_s": {"at_400_°C": {"log10_of_hops_per_s": {"r²SCAN": -0.7, "HSE06": -1.3, "PBEsol": -0.2}, "factor_at_1_GPa_of_pressure": {"r²SCAN": 0.87, "HSE06": 0.89, "PBEsol": 0.88}, "range_of_the_methods_in_decades": 1.1}, "at_1000_°C": {"log10_of_hops_per_s": {"r²SCAN": 5.8, "HSE06": 5.4, "PBEsol": 6.0}, "factor_at_1_GPa_of_pressure": {"r²SCAN": 0.93, "HSE06": 0.94, "PBEsol": 0.94}, "range_of_the_methods_in_decades": 0.6}}}, "agreement_of_the_methods": "Each of the defect's volumes and slopes has 3 methods. Of the 8 that aren't close to zero, they agree on every sign, and their range is a median 6% of the largest size.", "series_in_r²SCAN": {"hydrostatic_pressure": {"volume_change_%": [-1.5, 0.0, 1.5], "pressure_GPa": [3.5, 0.0, -3.29], "lowest_form": {"mean_distance_from_Zn_to_its_4_nearest_C_Å": [1.942, 1.951, 1.959]}, "saddle": {"mean_distance_from_Zn_to_its_3_nearest_C_Å": [1.949, 1.965, 1.98]}, "barrier_eV": [1.858, 1.831, 1.805]}, "biaxial_strain_on_(0 0 1)_unless_another_is_named": {"strain_%": [-2.0, -1.0, 0.0, 1.0, 2.0], "stress_GPa": [-9.86, -4.76, 0.0, 4.44, 8.59], "volume_change_per_unit_strain": 1.35, "lowest_form": {"mean_distance_from_Zn_to_its_4_nearest_C_Å": [1.935, 1.943, 1.951, 1.958, 1.966]}, "saddle": {"mean_distance_from_Zn_to_its_3_nearest_C_Å": [1.937, 1.951, 1.965, 1.978, 1.993]}, "barrier_eV": [1.868, 1.852, 1.831, 1.804, 1.771]}, "uniaxial_stress_along_[1 1 0]_unless_another_is_named": {"strain_%": [-1.0, 0.0, 1.0], "stress_GPa": [-5.02, 0.0, 4.75], "volume_change_per_unit_strain": 0.72, "lowest_form": {"mean_distance_from_Zn_to_its_4_nearest_C_Å": [1.946, 1.951, 1.955]}, "saddle": {"direction": ["[1 -1 0]", null, "[1 1 0]"], "mean_distance_from_Zn_to_its_3_nearest_C_Å": [1.962, 1.965, 1.975]}, "barrier_eV": [1.799, 1.831, 1.778]}}, "run_times": ["r²SCAN relaxation and search for lower states of the perfect supercell, in the DFT code (256 atoms): 128 s on 8 vCPUs (AMD EPYC).", "r²SCAN relaxation and search for lower states, in the DFT code (257 atoms): 248 s on 8 vCPUs (Intel Xeon).", "r²SCAN relaxations and searches for lower states under strain of the perfect supercell, in the DFT code, 4 runs (256 atoms): 185 to 391 s each on 8 vCPUs (AMD EPYC).", "r²SCAN relaxations and searches for lower states under strain, in the DFT code (257 atoms): 777 s on 8 vCPUs (AMD EPYC).", "r²SCAN saddle search and search for lower states, in the DFT code (257 atoms): 577 s on 8 vCPUs (AMD EPYC).", "r²SCAN saddle searches and searches for lower states under strain, in the DFT code (257 atoms): 1,401 s on 8 vCPUs (Intel Xeon).", "HSE06 relaxation and search for lower states of the perfect supercell, in the DFT code (256 atoms): 32 s on one H200.", "HSE06 relaxation and search for lower states, in the DFT code (257 atoms): 26 s on one H200.", "HSE06 saddle search and search for lower states, in the DFT code (257 atoms): 31 s on one H200.", "PBEsol relaxation and search for lower states of the perfect supercell, in the DFT code (256 atoms): 73 s on 8 vCPUs (AMD EPYC).", "PBEsol relaxation and search for lower states, in the DFT code (257 atoms): 77 s on 8 vCPUs (AMD EPYC).", "PBEsol saddle search and search for lower states, in the DFT code (257 atoms): 141 s on 8 vCPUs (Intel Xeon)."]}